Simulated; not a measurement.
{"step": "Ni(tmeda)Cl2* + Al(CH3)3* → Ni(tmeda)Cl* + Al(CH3)3Cl*", "abbreviations": {"tmeda": "tetramethylethylenediamine, C6H16N2"}, "face": "Ni(111)", "about": "Part of a network of reactions for the thermal atomic layer deposition of Ni on itself. The slab was cut from the crystal at rev-vdW-DF2's lattice (a = 3.497 Å), and is 6.1 Å thick, with its lowest 50% of atoms held. It's a magnet in rev-vdW-DF2, with up to 0.7 μB on an atom, and the learned potentials that proposed its structures take no spin. In rev-vdW-DF2's tests of this slab with Cl, CO and an adatom, a finer k-mesh than the energies' moved an energy of adsorption by up to 0.01 eV (0.8%), a wider cell (where the site was the same) by 0.007 eV (0.4%), and more held layers by 0.01 eV (0.6%), where the percentages are of those energies' mean size. r²SCAN+rVV10 makes the clean slab a stronger magnet than rev-vdW-DF2 does (0.81 μB an atom against 0.65), and can stand apart on it: counted from CH₄ and H₂, it puts a C atom 0.48 eV higher, against at most 0.13 on the pure metals without spin.", "method": "Plane-wave PAW DFT in our DFT code. rev-vdW-DF2 made the structures and vibrations, from starts that learned potentials proposed, and r²SCAN+rVV10, optB88-vdW and RPBE are single points on those structures. optB88-vdW is close kin to rev-vdW-DF2, so their agreement shows little, and RPBE has no dispersion, so it binds large fragments too weakly. A star marks what is adsorbed. Each fragment is alone in its cell on a clean face, where a film that grows is crowded and rough. Energies are electronic, with no zero-point energy unless they say so. The slab is Ni100, with its lowest 50 atoms held, in a cell of 1.32 nm² by 25 Å, with a dipole correction. Its k-mesh is 2×2 shifted for structures and 2×2 shifted for energies, which are extrapolated from a Gaussian smearing of 0.2 eV. Each energy had a search for lower electronic states. rev-vdW-DF2's also tested for a magnet, and the other methods have spin only where it found one. Wavenumbers are with the slab held still, so by the reduced mass the stretch of a bond to one of its atoms is too low, by up to about half where that atom is much the lighter. Reactants and products are each at their lowest found, and apart, from runs that aren't among those timed here. For a metal complex that any cycle doses, a whole silane, H2, O2, O3 and N2O, that is only among the forms in which it lands from the gas. Atoms count as bonded within 1.22 times the sum of their covalent radii plus 0.1 Å, and hollows of different stacking aren't told apart.", "search": "The learned potential PET-MAD began 36 scans and 80 guesses with the bonds half made, and refined the lowest. Another learned potential climbed from 32 copies of the lowest tops. DFT tried 2 of the lowest paths, and a lower one may exist. Moves between sites and conformers are taken to be faster than the step. One calculator jumped between all these structures, which is the likely cause of any warning on its trajectory's energy.", "known_errors": ["Against 15 barriers of small molecules on Ru, Rh, Ir and NiAl, derived from measurements (three are those of functionals that match molecular beams, one of them RPBE), the mean absolute error was 0.41 eV (46% of the mean size) in rev-vdW-DF2, 0.50 (55%) in r²SCAN+rVV10, 0.35 (39%) in optB88-vdW and 0.16 (18%) in RPBE. On average rev-vdW-DF2 put the 7 from the gas 0.56 eV (77%) too low, the 5 splittings on the surface 0.29 eV (31%) too low and the 3 recombinations 0.28 eV (22%) too high. In rev-vdW-DF2, 29 differences between them of over 0.2 eV (0.87 on average) were 58% off, and 86% had the right sign. So rev-vdW-DF2 missed our pass mark (0.2 eV and 25%, with differences under 50% off and 85% right in sign). RPBE met it. Trends between faces are barely tested. No measured case had a halogen, a precursor or a large ligand, or was on Mo or a silicide.", "In all 26 whole reactions that were checked against tabulated enthalpies (of metal halides, carbonyls and RuO₄), all four methods put the way from the gaseous precursor to the film too far uphill, by a mean 1.6 to 1.9 eV a molecule (47% to 57% of the mean size). Their spread doesn't show this error, and how it's shared among the steps is unknown.", "A random 162 steps were searched again on PET-MAD alone, about three times as hard and from another seed. In rev-vdW-DF2 its top was over 0.1 eV lower (about 14% of a typical barrier) in 24, and that much higher in 11. Only 10 of the lower ones were converged saddles that lead to the products, and those were at most 0.5 eV lower.", "As a test of the program alone, VASP made r²SCAN+rVV10 single points on the same structures for 1099 steps of smaller fragments without spin. Its barriers differed from our DFT code's by a mean 0.004 eV (0.6% of their mean size), and by at most 0.03."], "outcome": "On the lowest proposed path DFT couldn't converge this step's saddle, so the barrier is only an estimate, which may be too high or too low. The top is no stationary point: DFT relaxed it with its reacting coordinates held where PET-MAD's path was highest, and with springs on any other bond within the adsorbate that was about to part. ", "reaction_energy_eV": {"rev-vdW-DF2": -1.03, "r²SCAN+rVV10": -1.02, "optB88-vdW": -0.95, "RPBE": -0.78, "range": "0.25 eV, 26% of their mean size (0.08 eV without RPBE)", "signs": "agree"}, "in_rev-vdW-DF2": {"apart": {"Ni(tmeda)Cl2*": "Ni to 1 Ni; Cl to 1 Ni; Cl to 2 Ni", "Al(CH3)3*": "Al to 3 Ni; C to 1 Ni (×2)", "Al(CH3)3Cl*": "Al to 3 Ni; C to 2 Ni (×2); H to 1 Ni (×2); Cl to 1 Ni", "Ni(tmeda)Cl*": "Ni to 3 Ni; Cl to 1 Ni"}, "at_the_top": {"bonds_to_the_slab_Å": {"Ni1–Ni(s)": [2.57, 2.77], "Cl26–Ni(s)": [2.32, 2.33, 2.36], "Cl27–Ni(s)": [2.3, 2.37], "Al28–Ni(s)": [2.48, 2.5, 2.58], "C33–Ni(s)": [2.03]}, "own_bonds_Å": {"Ni1–N6": 2.13, "C2–N6": 1.48, "N6–C7": 1.48, "N6–C11": 1.48, "C11–C14": 1.51, "Ni1–N17": 2.25, "C14–N17": 1.48, "N17–C18": 1.48, "N17–C22": 1.48, "Ni1–Cl26": 2.52, "Ni1–Cl27": 2.27, "Al28–C29": 2.01, "Al28–C33": 2.33, "Al28–C37": 2.0}, "bader_charge_e": -0.04, "bader_charges_e": {"Ni1": 0.59, "C2": 0.29, "N6": -0.94, "C7": 0.27, "C11": 0.3, "C14": 0.31, "N17": -0.94, "C18": 0.28, "C22": 0.31, "Cl26": -0.51, "Cl27": -0.52, "Al28": 2.12, "C29": -0.67, "C33": -0.4, "C37": -0.67}, "work_function_eV": {"clean": 5.34, "with_it": 3.57}, "d_band_centre_of_the_bonded_atoms_when_clean_eV": -1.46, "moment_of_the_cell_μB": {"clean": 64.57, "with_it": 64.18}, "largest_move_of_a_slab_atom_Å": 0.26, "wavenumbers_cm-1": "24i 43 49 56 63 67 68 76 83 84 92 103 107 116 119 127 147 147 158 164 169 177 182 193 197 198 211 219 243 244 247 286 291 304 306 355 396 398 430 442 460 476 535 566 580 586 601 624 650 693 699 766 787 918 937 981 997 1000 1028 1054 1073 1076 1105 1140 1143 1151 1161 1191 1209 1218 1221 1263 1273 1337 1345 1366 1378 1380 1381 1386 1392 1398 1406 1409 1410 1413 1416 1421 1427 1432 1440 1441 1445 1448 1467 2782 2856 2867 2868 2882 2888 2891 2893 2899 2918 2927 2934 2968 2968 2971 2978 2992 2995 2997 2999 3009 3014 3018 3050 3053"}}, "notes": ["Ni(tmeda)Cl2* is taken as it lands from the gas, with no full bond from its Ni to the slab. A form with one may be much lower, and may be the one in which it lands on another face.", "Whatever has over nine atoms other than H is in a wider cell than the rest. Each energy is taken against its own cell's clean slab.", "In rev-vdW-DF2, r²SCAN+rVV10, optB88-vdW the top lies below the reactants or the products, so the barrier is only the rise to the higher of those."], "notes_on_the_results": {"doubts": ["Al(CH3)3Cl* is 0.83 eV higher in rev-vdW-DF2 in the lowest pose found with no bond past the usual limit."]}, "run_times": ["a search for a fragment's poses with the learned potential PET-MAD (127 atoms): 1,421 s on 16 vCPUs (Intel Xeon).", "a search for a step's saddles with the learned potential PET-MAD (140 atoms): 4,549 s on 16 vCPUs (AMD EPYC).", "rev-vdW-DF2 search for a saddle and its ends in our DFT code, with the learned potential PET-MAD choosing the steps (140 atoms): 7,044 s on 16 vCPUs (AMD EPYC).", "rev-vdW-DF2 relaxation of a slab in our DFT code (100 atoms): 535 s on 16 vCPUs (Intel Xeon).", "rev-vdW-DF2 single point on a slab in our DFT code, with a search for lower electronic states, 3 runs (100 to 140 atoms): 339 to 577 s each on 16 vCPUs (AMD EPYC, Intel Xeon).", "r²SCAN+rVV10 single point on a slab in our DFT code, with a search for lower electronic states, 2 runs (100 to 140 atoms): 732 to 1,652 s each on 16 vCPUs (Intel Xeon).", "optB88-vdW single point on a slab in our DFT code, with a search for lower electronic states, 2 runs (100 to 140 atoms): 364 to 526 s each on 16 vCPUs (AMD EPYC, Intel Xeon).", "RPBE single point on a slab in our DFT code, with a search for lower electronic states, 2 runs (100 to 140 atoms): 389 to 470 s each on 16 vCPUs (Intel Xeon).", "searches for saddles and their ends with a learned potential, and not DFT (140 atoms): 40 s on one shared H100.", "rev-vdW-DF2 force constants of an adsorbate by finite differences in our DFT code, 7 runs (140 atoms): 1,744 to 9,153 s each on 16 vCPUs (AMD EPYC, Intel Xeon)."]}